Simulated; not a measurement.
{"step": "MoF5* + SiI3* → MoF4* + SiFI3*", "face": "Mo₅Si₃(110)", "about": "Part of a network of reactions for the thermal atomic layer deposition of Mo5Si3 on itself. The slab was cut from the crystal at rev-vdW-DF2's lattice (a = 9.661, c = 4.905 Å), and is 6.8 Å thick, with its lowest 39% of atoms held and Si outermost. In rev-vdW-DF2 it had the lowest surface energy of 18 endings of 3 low-index faces that aren't polar, each in its smallest cell, at chemical potentials midway between those of the film's equilibria with its two neighbouring solids. In rev-vdW-DF2's tests of this slab with Cl, CO and an adatom, a finer k-mesh than the energies' moved an energy of adsorption by up to 0.01 eV (0.7%), a wider cell (where the site was the same) by 0.010 eV (0.5%), and more held layers by 0.11 eV (5.8%), where the percentages are of those energies' mean size.", "method": "Plane-wave PAW DFT in our DFT code. rev-vdW-DF2 made the structures and vibrations, from starts that learned potentials proposed, and r²SCAN+rVV10, optB88-vdW and RPBE are single points on those structures. optB88-vdW is close kin to rev-vdW-DF2, so their agreement shows little, and RPBE has no dispersion, so it binds large fragments too weakly. A star marks what is adsorbed. Each fragment is alone in its cell on a clean face, where a film that grows is crowded and rough. Energies are electronic, with no zero-point energy unless they say so. The slab is Mo50Si40, with its lowest 35 atoms held, in a cell of 1.68 nm² by 25 Å, with a dipole correction. Its k-mesh is 2×2 shifted for structures and 3×3 shifted for energies, which are extrapolated from a Gaussian smearing of 0.2 eV. Each energy had a search for lower electronic states. rev-vdW-DF2's also tested for a magnet, and the other methods have spin only where it found one. Wavenumbers are with the slab held still, so by the reduced mass the stretch of a bond to one of its atoms is too low, by up to about half where that atom is much the lighter. Reactants and products are each at their lowest found, and apart, from runs that aren't among those timed here. For a metal complex that any cycle doses, a whole silane, H2, O2, O3 and N2O, that is only among the forms in which it lands from the gas. Atoms count as bonded within 1.22 times the sum of their covalent radii plus 0.1 Å, and hollows of different stacking aren't told apart.", "search": "The learned potential PET-MAD began 18 scans and 40 guesses with the bonds half made, and refined the lowest, which it also tried at 24 other places. Another learned potential climbed from 32 copies of the lowest tops. DFT tried 2 of the lowest paths, and a lower one may exist. Moves between sites and conformers are taken to be faster than the step. One calculator jumped between all these structures, which is the likely cause of any warning on its trajectory's energy.", "known_errors": ["Against 15 barriers of small molecules on Ru, Rh, Ir and NiAl, derived from measurements (three are those of functionals that match molecular beams, one of them RPBE), the mean absolute error was 0.41 eV (46% of the mean size) in rev-vdW-DF2, 0.50 (55%) in r²SCAN+rVV10, 0.35 (39%) in optB88-vdW and 0.16 (18%) in RPBE. On average rev-vdW-DF2 put the 7 from the gas 0.56 eV (77%) too low, the 5 splittings on the surface 0.29 eV (31%) too low and the 3 recombinations 0.28 eV (22%) too high. In rev-vdW-DF2, 29 differences between them of over 0.2 eV (0.87 on average) were 58% off, and 86% had the right sign. So rev-vdW-DF2 missed our pass mark (0.2 eV and 25%, with differences under 50% off and 85% right in sign). RPBE met it. Trends between faces are barely tested. No measured case had a halogen, a precursor or a large ligand, or was on Mo or a silicide.", "In all 26 whole reactions that were checked against tabulated enthalpies (of metal halides, carbonyls and RuO₄), all four methods put the way from the gaseous precursor to the film too far uphill, by a mean 1.6 to 1.9 eV a molecule (47% to 57% of the mean size). Their spread doesn't show this error, and how it's shared among the steps is unknown.", "A random 162 steps were searched again on PET-MAD alone, about three times as hard and from another seed. In rev-vdW-DF2 its top was over 0.1 eV lower (about 14% of a typical barrier) in 24, and that much higher in 11. Only 10 of the lower ones were converged saddles that lead to the products, and those were at most 0.5 eV lower.", "As a test of the program alone, VASP made r²SCAN+rVV10 single points on the same structures for 1099 steps of smaller fragments without spin. Its barriers differed from our DFT code's by a mean 0.004 eV (0.6% of their mean size), and by at most 0.03."], "outcome": "The top is a saddle that was converged on DFT's forces, with a negative curvature along its mode. DFT relaxations from its two sides gave the structures before and after it. Those could stop at 0.05 eV/Å, so either may be a shelf and no true minimum.", "top_above_the_reactants_eV": {"rev-vdW-DF2": 0.95, "r²SCAN+rVV10": 1.17, "optB88-vdW": 0.93, "RPBE": 0.64, "range": "0.53 eV, 57% of their mean size (0.24 eV without RPBE)"}, "reaction_energy_eV": {"rev-vdW-DF2": 1.01, "r²SCAN+rVV10": 0.94, "optB88-vdW": 0.88, "RPBE": 0.19, "range": "0.82 eV, 109% of their mean size (0.13 eV without RPBE)", "signs": "agree"}, "rates": {"about": "By transition-state theory, at kT/h over the highest in free energy of the top and the two sides, with no tunnelling, diffusion or count of equivalent paths. Where two fragments meet, a constant is per site, and is to be multiplied by both coverages. The adsorbate's atoms vibrate harmonically on a rigid slab, with imaginary modes and those under 50 cm⁻¹ raised to that, which understates the entropy of what is loosely bound.", "°C": [200, 300, 400], "forward": {"rev-vdW-DF2_zero_point_change_to_the_top_eV": -0.04, "rev-vdW-DF2_prefactor_over_the_top_at_300_°C_per_s": "2.5e+13", "log10_rate_constant_per_s": {"rev-vdW-DF2": [3.1, 5.0, 6.4], "r²SCAN+rVV10": [1.3, 3.5, 5.0], "optB88-vdW": [3.9, 5.6, 6.8], "RPBE": [7.0, 8.1, 9.0], "range": [5.7, 4.6, 4.0], "range_without_RPBE": [2.6, 2.1, 1.8]}}, "backward": {"rev-vdW-DF2_zero_point_change_to_the_top_eV": -0.05, "rev-vdW-DF2_prefactor_over_the_top_at_300_°C_per_s": "3.6e+12", "log10_rate_constant_per_s": {"rev-vdW-DF2": [13.0, 13.1, 13.1], "r²SCAN+rVV10": [10.5, 10.9, 11.2], "optB88-vdW": [12.5, 12.6, 12.6], "RPBE": [8.2, 9.0, 9.6], "range": [4.8, 4.1, 3.5], "range_without_RPBE": [2.5, 2.2, 1.9]}}}, "in_rev-vdW-DF2": {"apart": {"MoF5*": "Mo to 1 Mo and 2 Si; F to 1 Mo; F to 1 Si (×2)", "SiI3*": "I to 2 Mo (×2); Si to 1 Si", "MoF4*": "Mo to 1 Mo and 2 Si; F to 1 Si; F to 1 Mo", "SiFI3*": "I to 2 Mo"}, "along_the_path": {"before": {"eV_against_the_top_on_the_structures_mesh": -0.25, "parting_Mo1–F6_Å": 1.87, "forming_F6–Si8_Å": 3.34, "bonded": "Mo to 1 Mo and 2 Si; F to 2 Mo; I to 2 Mo (×2); Si to 1 Si"}, "top": {"eV_against_the_top_on_the_structures_mesh": 0.0, "parting_Mo1–F6_Å": 2.03, "forming_F6–Si8_Å": 2.28, "bonded": "Mo to 1 Mo and 2 Si; F to 1 Mo; I to 2 Mo (×2); Si to 1 Si"}, "after": {"eV_against_the_top_on_the_structures_mesh": -1.47, "parting_Mo1–F6_Å": 3.92, "forming_F6–Si8_Å": 1.61, "bonded": "Mo to 1 Mo and 2 Si; F to 2 Mo; I to 2 Mo (×2); Si to 1 Si"}}, "at_the_top": {"bonds_to_the_slab_Å": {"Mo1–Si(s)": [2.52, 2.52], "Mo1–Mo(s)": [3.12], "F3–Mo(s)": [2.19], "I7–Mo(s)": [2.8, 2.83], "Si8–Si(s)": [2.64], "I9–Mo(s)": [2.8, 2.83]}, "own_bonds_Å": {"Mo1–F2": 1.94, "Mo1–F3": 2.03, "Mo1–F4": 1.91, "Mo1–F5": 1.94, "Mo1–F6": 2.03, "F6–Si8": 2.28, "I7–Si8": 2.84, "Si8–I9": 2.84, "Si8–I10": 2.6}, "bader_charge_e": -1.18, "bader_charges_e": {"Mo1": 2.09, "F2": -0.63, "F3": -0.67, "F4": -0.58, "F5": -0.63, "F6": -0.7, "I7": -0.26, "Si8": 0.81, "I9": -0.26, "I10": -0.36}, "work_function_eV": {"clean": 4.94, "with_it": 5.54}, "d_band_centre_of_the_bonded_atoms_when_clean_eV": -0.32, "largest_move_of_a_slab_atom_Å": 0.18, "wavenumbers_cm-1": "147i 23 41 49 53 63 69 82 87 88 92 102 112 122 123 133 140 169 203 236 248 263 279 283 327 357 416 514 553 599", "structure_Å": "Mo1 0.00 0.00 2.00; F2 -1.49 -1.22 2.20; F3 0.92 -1.64 1.25; F4 0.16 -0.29 3.88; F5 1.82 0.63 2.19; F6 -0.93 1.67 2.70; I7 0.45 5.00 1.52; Si8 -1.93 3.47 1.73; I9 -4.49 2.24 1.52; I10 -3.00 5.39 3.13; Mo(s) 0.62 -1.11 -0.85; Si(s) -1.51 0.20 0.00; Si(s) 0.62 1.39 0.00; Mo(s) 0.82 3.74 -0.95; Mo(s) -0.55 6.08 -0.90; Si(s) -2.05 3.67 -0.90; Mo(s) -3.61 1.27 -0.95; Mo(s) -4.88 3.67 -0.89"}}, "notes": ["SiFI3* is taken as it lands from the gas, with no full bond from its Si to the slab. A form with one may be much lower, and may be the one in which it lands on another face.", "Whatever has over nine atoms other than H is in a wider cell than the rest. Each energy is taken against its own cell's clean slab.", "In rev-vdW-DF2 the top lies below the reactants or the products, so the barrier is only the rise to the higher of those."], "notes_on_the_results": {"doubts": ["The minimum just after the top lies 1.52 eV below the products apart, so the way back from there is that much higher."]}, "run_times": ["a search for a fragment's poses with the learned potential PET-MAD (96 atoms): 1,448 s on 16 vCPUs (AMD EPYC).", "a search for a step's saddles with the learned potential PET-MAD (100 atoms): 3,617 s on 16 vCPUs (Intel Xeon).", "rev-vdW-DF2 search for a saddle and its ends in our DFT code, with the learned potential PET-MAD choosing the steps, 2 runs (100 atoms): 969 to 1,293 s each on 16 vCPUs (AMD EPYC, Intel Xeon).", "rev-vdW-DF2 relaxation of a slab in our DFT code (90 atoms): 49 s on 16 vCPUs (AMD EPYC).", "rev-vdW-DF2 single point on a slab in our DFT code, with a search for lower electronic states, 3 runs (90 to 100 atoms): 79 to 970 s each on 16 vCPUs (AMD EPYC, Intel Xeon).", "r²SCAN+rVV10 single point on a slab in our DFT code, with a search for lower electronic states, 2 runs (90 to 100 atoms): 182 to 310 s each on 16 vCPUs (AMD EPYC, Intel Xeon).", "optB88-vdW single point on a slab in our DFT code, with a search for lower electronic states, 2 runs (90 to 100 atoms): 72 to 248 s each on 16 vCPUs (AMD EPYC, Intel Xeon).", "RPBE single point on a slab in our DFT code, with a search for lower electronic states, 2 runs (90 to 100 atoms): 65 to 86 s each on 16 vCPUs (AMD EPYC).", "searches for saddles and their ends with a learned potential, and not DFT (100 atoms): 33 s on one shared H100.", "rev-vdW-DF2 force constants of an adsorbate by finite differences in our DFT code, 2 runs (100 atoms): 727 to 796 s each on 16 vCPUs (AMD EPYC)."]}